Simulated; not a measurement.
{"subject": "Diffusion of one Cl adatom on Os(0001)", "series": ["Adatoms on Os(0001), in which the adatom changes", "Cl adatoms on metals' close-packed faces, in which the substrate's metal changes"], "substrate": "The cell has Os₆₄ and one adatom, in 10.92 × 10.92 Å at 60°, and is 22.0 Å high. It was cut from the hcp crystal (a = 2.731 Å in r²SCAN+rVV10, and r²SCAN+rVV10's c/a of 1.578), with close-packed rows along x, and its lowest 32 atoms are held. The clean slab was relaxed in each semilocal method, also from one random shake, which found nothing lower by over 0.02 eV. No other reconstruction was tried, whatever the real face does.", "method": {"r²SCAN+rVV10": "Plane-wave PAW in the DFT code, with a cutoff of 570 eV (the middle of a smooth one), 3 × 3 k-points centred on Γ, Gaussian smearing of 0.15 eV extrapolated to zero, and a dipole correction. Sites and saddles were run without spin, unless a test of each found a lower magnetic state. Each site and saddle is converged to 0.03 eV/Å on DFT's own forces, and each saddle's DFT curvature along its path is negative or nearly zero, unless a doubt says otherwise. Forces had an SCF tolerance of 1e-6 eV an atom, which is looser than the default. Each energy had the default, and the program's search for lower electronic states.", "PBEsol": "Converged in the same way at its own lattice constant (-0.1%), with a cutoff of 420 eV. Its points began at r²SCAN+rVV10's, and it had no search of its own for other sites or paths.", "RPBE": "Converged in the same way at its own lattice constant (+1.2%), with a cutoff of 420 eV. Its points began at r²SCAN+rVV10's, and it had no search of its own for other sites or paths.", "search": "The learned potential PET-MAD-S v1.6.0 and then PET-OMAD-S v1.0.0, corrected to this case's 16 r²SCAN+rVV10 points, proposed the structures. From 6 unlike places it found 2 sites and traced 2 paths between sites. Exchange with the surface's atoms isn't covered. Every energy here is DFT's, but which sites a saddle joins, and the stability of each point in other directions, rest on that corrected potential.", "left_out": "The energies have no zero-point or thermal part, and no spin–orbit coupling. The cell is neutral, and the surface has no defects but those named."}, "known_errors": ["Against 87 measured barriers on flat faces, mostly of metals, r²SCAN+rVV10's median error is 26% (0.08 eV), more often too high than too low, which misses our mark of 20%. Between cases that share an adatom or a substrate and differ by over 0.1 eV, it has the right order in 169 of 186 pairs, with a mean error of 47% of the mean difference. The measurements have errors too, and those of different laboratories sometimes differ severalfold. On the 67 that all three have, the median errors are 25% in r²SCAN+rVV10, 26% in PBEsol and 19% in RPBE.", "Against 26 measured adsorption energies of metal atoms, nearly all on metals, r²SCAN+rVV10's median error is 26% (0.53 eV; always guessing the measured median gives 15%), and it binds too strongly in 21. That misses our mark of 10%.", "A harder search from other starts, begun on another potential, was made for 24 random cases of this sort. It changed none of 31 barriers by over 0.03 eV, and 2 more had a value in only one of the searches. Rearranged structures are only met by chance, and it met one over 0.1 eV below the usual search's lowest in 1 of those cases. In one its lowest site was 1.6 eV (20%) higher.", "In 15 random cases on flat metals, two more layers with a finer k-mesh and more vacuum changed barriers by a mean of 0.01 eV (2% of their mean size) and at most 0.03 eV, and adsorption energies by a mean of 0.04 eV (1% or less of their mean size) and at most 0.14 eV. In 1 case the larger cell gave no barrier. In one more the two cells' lowest sites were unlike structures, 2.8 eV apart.", "In 11 random cases on flat metals, a wider cell changed barriers by a mean of 0.01 eV (3% of their mean size) and at most 0.07 eV, and adsorption energies by a mean of 0.04 eV (1% of their mean size) and at most 0.11 eV. In one more the two cells' lowest sites were unlike structures, 1.1 eV apart."], "meanings": "An adsorption energy is from the clean slab and the free atom, and is negative where the atom binds. A barrier for hopping is the highest saddle on the lowest route that was found from the adatom's lowest site to a copy of it, less that site's energy. A structure counts as rearranged, and not as a site, if an atom of the slab has left its place, or if the adatom lies over 2 Å below where it would touch the slab from above (by covalent radii).", "energies_eV": {"barrier for hopping, in the easiest direction": {"r²SCAN+rVV10": 0.201, "PBEsol": 0.237, "RPBE": 0.153}, "adsorption energy": {"r²SCAN+rVV10": -3.813, "PBEsol": -3.955, "RPBE": -3.118}}, "agreement_between_methods": ["The barrier for hopping spans 0.084 eV among these 3 methods, or 43% of their mean size.", "The adsorption energy spans 0.837 eV among these 3 methods, or 23% of their mean size.", "They agree on the sign of each energy that more than one of them gives."], "rates_per_second": {"about": "At 25, 100, 250 and 400 °C, for crossing one copy of that saddle from the site that its barrier counts from, by transition-state theory with no tunnelling or recrossing. Every method takes r²SCAN+rVV10's prefactors, which treat the adatom alone, on a held slab, as a quantum harmonic oscillator. The prefactors haven't been checked against measurements, and an error of 0.1 eV in a barrier changes a rate 49-fold at 25 °C and 5.6-fold at 400 °C.", "hopping, in the easiest direction": {"prefactor": "3.7e12, 3.7e12, 3.7e12, 3.7e12 (from vibrations of 4.0, 4.1 and 7.6 THz at the site, and 4.3 and 7.9 THz across the saddle)", "note": "The barrier is under 3 kT from 400 °C in RPBE. The motion is then no longer by separate hops, and the rate is only a scale.", "r²SCAN+rVV10": "1.5e9, 7.2e9, 4.3e10, 1.2e11", "PBEsol": "3.7e8, 2.3e9, 1.9e10, 6.2e10", "RPBE": "9.7e9, 3.2e10, 1.2e11, 2.7e11", "fastest_over_slowest": "26, 14, 6.4, 4.3"}}, "routes_in_r²SCAN+rVV10": {"barrier for hopping, in the easiest direction": "Routes of this height span the whole plane. On the corrected potential one of them has 2 moves, of 1.6 and 1.6 Å, and advances by (1.4, 2.4) Å."}, "sites_and_saddles_in_r²SCAN+rVV10": {"lowest site": {"place": "an fcc hollow (above no atom of the second layer)", "nearest_neighbours_A": "1 Os at 2.50, 2 Os at 2.51", "height_over_the_clean_slab's_outermost_atom_A": 1.95, "most_displaced_atom_of_the_slab": "Os, by 0.05 Å", "adatom's_Bader_charge_e": -0.44, "adatom's_Hirshfeld_moment_muB": 0.0, "change_in_the_work_function_eV": -0.2, "atoms_around_the_adatom_A": "Cl 0.00 0.00 0.00; Os -0.01 -1.57 -1.94; Os 1.37 0.80 -1.94; Os -1.38 0.80 -1.94; Os 2.77 -1.59 -1.96; Os -2.78 -1.59 -1.96; Os -0.01 3.21 -1.96"}, "saddle of the hop": {"energy_over_the_lowest_site_eV": 0.201, "place": "a bridge", "nearest_neighbours_A": "2 Os at 2.46", "height_over_the_clean_slab's_outermost_atom_A": 2.07, "most_displaced_atom_of_the_slab": "Os, by 0.06 Å", "adatom's_Bader_charge_e": -0.45, "adatom's_Hirshfeld_moment_muB": 0.0, "change_in_the_work_function_eV": -0.11, "adatom's_rough_share_of_the_motion_along_the_path": 0.98, "atoms_around_the_adatom_A": "Cl 0.00 0.00 0.00; Os 0.57 1.24 -2.05; Os -0.79 -1.11 -2.05; Os 1.96 -1.13 -2.08; Os -2.21 1.28 -2.09; Os 3.32 1.26 -2.07; Os 0.57 -3.50 -2.07"}, "other site 1": {"energy_over_the_lowest_site_eV": 0.082, "place": "an hcp hollow (above an atom of the second layer)", "nearest_neighbours_A": "3 Os at 2.50", "height_over_the_clean_slab's_outermost_atom_A": 1.95, "most_displaced_atom_of_the_slab": "Os, by 0.05 Å", "adatom's_Bader_charge_e": -0.44, "adatom's_Hirshfeld_moment_muB": 0.0, "change_in_the_work_function_eV": -0.21, "atoms_around_the_adatom_A": "Cl 0.00 0.00 0.00; Os -1.37 -0.79 -1.94; Os 0.00 1.58 -1.94; Os 1.37 -0.79 -1.94; Os -2.77 1.60 -1.97; Os 0.00 -3.20 -1.97; Os 2.77 1.60 -1.97; Os 0.00 0.00 -4.07"}}, "clean_surface": {"work_function_eV": {"r²SCAN+rVV10": 5.48, "PBEsol": 5.47, "RPBE": 5.2}, "top_layer's_d_band_centre_from_the_Fermi_level_eV": {"r²SCAN+rVV10": {"Os": -1.7}}}, "free_atom": {"moment_muB": {"r²SCAN+rVV10": 1.0, "PBEsol": 1.0, "RPBE": 1.0}}, "run_times": ["r²SCAN+rVV10 relaxation of a bulk metal in the DFT code (2 atoms): 18 s on 8 vCPUs (AMD EPYC).", "r²SCAN+rVV10 relaxation of a clean slab (64 atoms): 483 s on 16 vCPUs (AMD EPYC).", "search for sites and paths on the learned potential PET-MAD-S v1.6.0 (65 atoms): 70 s on 8 vCPUs (AMD EPYC).", "r²SCAN+rVV10 single points that steer the search in the DFT code, 2 runs (65 atoms): 23 to 24 s each on one H100.", "search for sites and paths on the learned potential PET-OMAD-S v1.0.0, corrected to the DFT points so far, 3 runs (65 atoms): 71 to 133 s each on 8 vCPUs (AMD EPYC, Intel Xeon).", "r²SCAN+rVV10 points that settle a minimum, and its search for lower states, in the DFT code, 2 runs (65 atoms): 46 to 51 s each on one H100.", "r²SCAN+rVV10 points that settle a saddle, and its search for lower states, in the DFT code (65 atoms): 50 s on one H100.", "r²SCAN+rVV10 single point of a clean slab, with the search for lower states, in the DFT code (64 atoms): 1,715 s on 16 vCPUs (Intel Xeon).", "r²SCAN+rVV10 states of a free atom in the DFT code (1 atoms): 914 s on 8 vCPUs (Intel Xeon).", "r²SCAN+rVV10 single points for the adatom's vibrations in the DFT code, 2 runs (65 atoms): 24 s each on one H100.", "PBEsol relaxation of a bulk metal in the DFT code (2 atoms): 9 s on 8 vCPUs (AMD EPYC).", "PBEsol relaxation of a clean slab, 2 runs (64 atoms): 23 to 319 s each on 16 vCPUs (AMD EPYC).", "PBEsol single point of a clean slab, with the search for lower states, in the DFT code (64 atoms): 318 s on 16 vCPUs (AMD EPYC).", "PBEsol states of a free atom in the DFT code (1 atoms): 29 s on 8 vCPUs (AMD EPYC).", "PBEsol points that settle a minimum, and its search for lower states, in the DFT code, 2 runs (65 atoms): 36 to 45 s each on one H100.", "PBEsol points that settle a saddle, and its search for lower states, in the DFT code (65 atoms): 34 s on one H100.", "RPBE relaxation of a bulk metal in the DFT code (2 atoms): 9 s on 8 vCPUs (AMD EPYC).", "RPBE relaxation of a clean slab, 2 runs (64 atoms): 32 to 323 s each on 16 vCPUs (AMD EPYC).", "RPBE single point of a clean slab, with the search for lower states, in the DFT code (64 atoms): 361 s on 16 vCPUs (AMD EPYC).", "RPBE states of a free atom in the DFT code (1 atoms): 31 s on 8 vCPUs (AMD EPYC).", "RPBE points that settle a minimum, and its search for lower states, in the DFT code, 2 runs (65 atoms): 36 to 42 s each on one H100.", "RPBE points that settle a saddle, and its search for lower states, in the DFT code (65 atoms): 29 s on one H100."]}